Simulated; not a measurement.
{"formula": "Ba2Pt4Sn3As", "space_group": "P-4m2", "property": "electric field gradients and quadrupole couplings", "method": {"name": "r²SCAN", "program": "dft", "known_error": "In our tests on 74 crystals, 83 quadrupole couplings of various elements lay typically 10% from the measured ones, and within 25% four times in five, though small ones can be far off."}, "notes": ["The gradients are for atoms at rest. Vzz is the tensor's principal value of largest size. A coupling is the size of eQVzz/h, for the isotope's tabulated quadrupole moment Q (Stone, IAEA, INDC(NDS)-0833, 2021). A site's number counts its element's sites in the structure's order.", "Spin–orbit coupling is left out, which can move the gradients at and beside Pt and Sn. In our tests it moved some heavy elements' by next to nothing, and Bi's in Bi₂Se₃ by over half."], "caution": "Some of these results are doubtful; see the notes after them.", "values": {"sites": {"Ba": {"Vzz_1e21_V_per_m2": -1.59, "asymmetry": 0.68, "isotope": "137Ba", "quadrupole_coupling_size_MHz": 9.07, "highest_NQR_line_MHz": 4.87}, "Pt1": {"Vzz_1e21_V_per_m2": null}, "Pt2": {"Vzz_1e21_V_per_m2": null}, "Pt3": {"Vzz_1e21_V_per_m2": null}, "Sn1": {"Vzz_1e21_V_per_m2": -14.8, "asymmetry": 0.0}, "Sn2": {"Vzz_1e21_V_per_m2": -2.29, "asymmetry": 0.29}, "As": {"Vzz_1e21_V_per_m2": -9.56, "asymmetry": 0.0, "Vzz_axis": "along c", "isotope": "75As", "quadrupole_coupling_size_MHz": 71.9, "highest_NQR_line_MHz": 36.0}}}, "structure": {"cell": {"a": 4.761, "c": 10.431}, "sites": [["Ba", "2g", 0, 0.5, 0.255], ["Pt", "1a", 0, 0, 0], ["Pt", "1b", 0.5, 0.5, 0], ["Pt", "2g", 0, 0.5, 0.6156], ["Sn", "1c", 0.5, 0.5, 0.5], ["Sn", "2g", 0, 0.5, 0.8785], ["As", "1d", 0, 0, 0.5]], "relaxed_in": "r²SCAN", "starting_structure": "a calculated one from the Alexandria database"}, "ground_state": {"method": "r²SCAN", "program": "dft", "energy_above_hull_meV_per_atom": 69, "magnetic_order": "none"}, "notes_on_the_results": {"notes": ["In 10²¹ V/m², Vzz comes out as +11.5 (asymmetry 0.00) at Pt1, +11.0 (asymmetry 0.00) at Pt2 and −3.77 (asymmetry 0.47) at Pt3. That isn't given as a value, since it's what is left of large parts that cancel, on which our codes have disagreed.", "By Löwdin's projections, As's p orbital along the axis of Vzz holds 1.25 electrons, and the two across it 1.11 each on average. These counts move charge from anions to cations, so they compare only between sites with like neighbours, and to about 0.03 electron. In our tests an imbalance of under 0.2 electron followed the gradient poorly.", "At Ba, Sn1 and Sn2, a coarser mesh of k-points may change the gradient by up to a quarter, or by 0.04 × 10²¹ V/m² where it is small."]}, "run_times": {"this_property": ["r²SCAN single point with electric field gradients (10 atoms, 1,690 k-points): 41 s on 16 vCPUs (Intel Xeon).", "r²SCAN single point with electric field gradients (10 atoms, 768 k-points): 1.7 min on 4 vCPUs (Intel Xeon).", "r²SCAN single point (10 atoms, 384 k-points): 89 s on 4 vCPUs (Intel Xeon).", "Together these used 24 vCPU-minutes."]}}